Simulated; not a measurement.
{"formula": "SrCu2TiS4", "space_group": "I222", "property": "second-order optical susceptibility", "method": {"name": "r²SCAN perturbation theory to third order, for the electrons at low frequency with the ions held", "program": "The DFT code, with our own scripts for the figures over directions", "known_error": "The error of these figures isn't known, since our tests against measurement counted no such run."}, "notes": ["The response has local fields but no excitons, and keeps r²SCAN's own gap, which is about 0.5 eV on its k-mesh, though a mesh can miss the band edges.", "Copper's filled 3d levels lie too high in r²SCAN, which often makes the gap far too narrow, so the electrons' response may be several times too large.", "The remaining notes are on the crystal's structure and ground state.", "r²SCAN puts Cu's and Ag's filled d levels too high, so such a compound's gap is typically 0.6 to 1.1 eV too narrow, and can close."], "caution": "Some of these results are doubtful; see the notes after them.", "values": {"powder_d_pm_per_V": null, "largest_d_with_pump_and_harmonic_polarised_alike_pm_per_V": null}, "structure": {"cell": {"a": 6.069, "b": 7.102, "c": 7.888}, "sites": [["Sr", "2a", 0, 0, 0], ["Cu", "4j", 0, 0.5, 0.1592], ["Ti", "2c", 0, 0, 0.5], ["S", "8k", 0.2113, 0.1852, 0.3281]], "relaxed_in": "r²SCAN", "starting_structure": "a calculated one from the Alexandria database"}, "ground_state": {"method": "r²SCAN", "program": "dft", "energy_above_hull_meV_per_atom": 81, "magnetic_order": "none"}, "notes_on_the_results": {"notes": ["This run failed a check, so its figures are only in these notes, as calculated, and aren't given as values. In r²SCAN the least direct gap is only 0.52 eV, under our limit of 0.7 eV, below which a response of third order depends strongly on the gap, and may not be converged.", "d = χ⁽²⁾/2 in pm/V, with x, y and z along a, b and c: d₁₄ = −142, and symmetry gives the rest.", "Kurtz and Perry's root mean square over orientations, as for a powder, is 120 pm/V. With the pump and its harmonic polarised alike, d reaches 164 pm/V, at θ = 55° from z and φ = 45° from x.", "The electrons' refractive index at low frequency is 2.881 for light polarised along a, 2.784 along b and 2.927 along c. Miller's ratio, the powder's d over the cube of the mean susceptibility of 7.21, is 0.320 pm/V. The run bounds its own numerical error at 0.06 pm/V in an entry of d.", "A vibration at Γ is imaginary, at 53i cm⁻¹, so in r²SCAN the crystal would distort, unless zero-point motion or heat holds it. The values are for the structure as it stands."]}, "run_times": {"this_property": ["r²SCAN DFPT Raman tensors and χ⁽²⁾ with their ground state (8 atoms, 4×4×4 k-mesh, 7×7×7 k-mesh for the density and further k-points of its own for the field's response): 3.5 min on 16 vCPUs (Intel Xeon)."]}}